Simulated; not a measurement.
{"formula": "Rb3Ce2NdSe6", "space_group": "C2/m", "property": "relaxed structure and formation energy", "method": {"name": "r²SCAN+rVV10", "program": "our DFT code", "known_error": "On compounds with a large volume per atom in our tests, it missed measured formation enthalpies by 0.06 eV per atom and volumes by 1.7% on average. Its competing phases and elements may have used any of our builds. Put on one zero, their energies agreed within 0.13 meV per atom in nine of ten, but about one magnetic run in fifty ended in another state."}, "notes": ["A learned potential took the relaxation's first steps, and DFT finished it. No distortion of lower symmetry was looked for, except any that an order of spins or orbitals brings, so the crystal may be unstable against one.", "The hull is built from a list of measured and predicted phases of these elements, in the same method. Most of those were relaxed by a learned potential and then loosely by DFT, which in a few left the potential's cell as it was.", "A label such as Rb1 counts that element's sites, in the structure's order.", "The formation energy is relative to bcc Rb, fcc Ce, double hcp Nd and trigonal Se.", "Our list of phases has no other structure of this formula, so none was compared.", "Nd is calculated as trivalent, with its 4f electrons held in the core, so their moment and levels are left out. Its PAW file is pslibrary's, regenerated with an added f projector that was set by agreement with VASP.", "Holding 4f in the core leaves false steps in formation energy from one lanthanide to the next. The energy above the hull mostly cancels these steps. r²SCAN leaves the 4f electron of trivalent Ce at the Fermi level, which can make an insulator a metal. A partly filled 4f shell has several states in r²SCAN, and a calculation can end in one that is up to 0.1 eV per atom above the lowest. A frozen 4f shell overstates the lanthanides' contraction. In our r²SCAN tests against measured cells, insulators' volumes were typically 2% too large with Pr or Nd and 1 to 2% too small with Dy to Tm, against 0.5% too large with Y, La or Lu.", "r²SCAN+rVV10 can choose the wrong magnetic order, or give one to a crystal that really has none.", "The moment on Ce is the spin alone, without the orbital moment, which opposes the spin and is usually larger."], "caution": "Some of these results are doubtful; see the notes after them.", "structure": {"cell": {"a": 7.577, "b": 13.124, "c": 8.281, "beta": 107.76}, "sites": [["Rb", "2a", 0, 0, 0], ["Rb", "4g", 0, 0.3332, 0], ["Ce", "4h", 0, 0.1667, 0.5], ["Nd", "2d", 0, 0.5, 0.5], ["Se", "4i", 0.2359, 0, 0.7032], ["Se", "8j", 0.2336, 0.3341, 0.7032]], "relaxed_in": "r²SCAN+rVV10", "before_relaxation": {"source": "a calculated one from the Alexandria database", "space_group": "C2/m", "cell": {"a": 7.627, "b": 13.211, "c": 8.388, "beta": 107.64}, "sites": [["Rb", "2a", 0, 0, 0], ["Rb", "4g", 0, 0.3337, 0], ["Ce", "4h", 0, 0.1667, 0.5], ["Nd", "2d", 0, 0.5, 0.5], ["Se", "4i", 0.2335, 0, 0.7], ["Se", "8j", 0.2333, 0.3334, 0.7001]]}}, "values": {"formation_energy_eV_per_atom": -2.02, "energy_above_hull_meV_per_atom": 0, "band_gap_eV": 0.99, "gap_is_direct": true, "least_direct_gap_eV": 0.99, "density_g_per_cm3": 4.89, "volume_Å3_per_atom": 32.68, "magnetic_order_without_the_4f_moments_of_Nd": "antiferromagnetic", "kind_of_order_is_decided_in_this_method": false, "net_moment_without_the_4f_moments_of_Nd_μB_per_formula_unit": 0.0, "dimensions_of_bonding": 3, "is_polar": false, "nearest_neighbours_Å": {"Nd–Se": 2.98, "Ce–Se": 3.0, "Rb–Se": 3.44}, "neighbours": {"Rb1": "6 Se (4 at 3.44 and 2 at 3.45 Å) [RbSe₆ octahedron, angles 79 to 101°]", "Rb2": "6 Se (4 at 3.44 and 2 at 3.45 Å) [RbSe₆ octahedron, angles 79 to 101°]", "Ce": "6 Se at 3.00 Å [CeSe₆ octahedron, angles 86 to 94°]", "Nd": "6 Se at 2.98 Å [NdSe₆ octahedron, angles 86 to 94°]", "Se1": "1 Nd at 2.98 Å, 2 Ce at 3.00 Å and 3 Rb (2 at 3.44 and 1 at 3.45 Å)", "Se2": "1 Nd at 2.98 Å, 2 Ce at 3.00 Å and 3 Rb (2 at 3.44 and 1 at 3.45 Å)"}, "lowest_mixture_of_other_formulas": [{"formula": "RbCeSe2", "space_group": "R-3m", "share_of_atoms": 0.667, "formation_energy_eV_per_atom": -2.017, "structure_is_from": "the Materials Project"}, {"formula": "RbNdSe2", "space_group": "R-3m", "share_of_atoms": 0.333, "formation_energy_eV_per_atom": -2.024, "structure_is_from": "the Materials Project"}], "energy_above_that_mixture_meV_per_atom": -1}, "notes_on_the_results": {"notes": ["Through its 6 Se, Ce shares edges with 3 Ce and 3 Nd. Through its 6 Se, Nd shares edges with 6 Ce. That count leaves out Rb.", "The magnetic order is undecided, since the lowest states are too close to rank with confidence.", "The gap depends on the order: in r²SCAN+rVV10 and on the same k-points, another state, with a net moment of 2.0 μB per formula unit, has a gap that is 0.09 eV narrower.", "The band gap is direct, at the zone-boundary point k = (0, 1, 0). The valence bands are as high at Γ, to within 0.01 eV. Here k is in the reciprocal axes of the conventional cell.", "Beside the open 4f shell of trivalent Ce, the gap in r²SCAN+rVV10 usually opens at the 4f levels, and one of this size was typically a third of HSE06's in our tests."]}, "run_times": {"relaxation_and_ground_state": ["The learned potential PET-OMat, first guess at the structure, which DFT may not use (12 atoms): 7 s on 4 vCPUs (AMD EPYC).", "Our DFT code, r²SCAN+rVV10 single point, 3 runs (12 atoms, spin-polarised): from 36 s (36 k-points, light settings) to 44 s (3×3×3 k-mesh) on 4 vCPUs (AMD EPYC), summing to 2.0 min.", "Our DFT code, r²SCAN+rVV10 single point, 12 runs (spin-polarised): from 24 s (12 atoms, 40 k-points, light settings) to 1.7 min (12 atoms, 128 k-points) on 16 vCPUs, summing to 9.6 min.", "Our DFT code, r²SCAN+rVV10 relaxation (12 atoms, 48 k-points, spin-polarised, 5 steps): 64 s on 16 vCPUs (AMD EPYC).", "Our DFT code, r²SCAN+rVV10 single point (12 atoms, 40 k-points, light settings): 6 s on 4 vCPUs (AMD EPYC).", "Our DFT code, r²SCAN+rVV10 single point, 4 runs (24 atoms, 18 k-points, spin-polarised, light settings): 13 to 35 s each on 16 vCPUs, summing to 1.8 min.", "Our DFT code, r²SCAN+rVV10 single point with band energies, 2 runs (12 atoms, 100 k-points, spin-polarised): 1.7 min (bands at 18 k-points) and 3.0 min (bands at 77 k-points) on 16 vCPUs (Intel Xeon).", "Together these used 4.7 vCPU-hours."]}}